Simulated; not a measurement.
{"formula": "K3Sr2IrO6", "space_group": "C2/m", "property": "magnetic ground state among collinear orders", "method": {"name": "r²SCAN", "program": "dft", "known_error": "On insulators without a U in our tests, it told rightly whether a magnet has a net moment or is an antiferromagnet in 124 of 135, missed measured ordered moments by 0.4 μB on average, and gave an order to 9 of 22 that really have none. Its competing phases and elements may have used any of our builds. Put on one zero, their energies agreed within 0.13 meV per atom in nine of ten, but about one magnetic run in fifty ended in another state."}, "notes": ["The moments are spins alone, and a site's is that within a sphere whose radius is about 0.4 of its atom's shortest bond. That holds only a third to three quarters of a 4d or 5d ion's spin.", "A label such as O1 counts that element's sites, in the structure's order.", "The values with spin–orbit coupling rest on a further run, with no atom moved and the spins started along c. All the others leave it out.", "The ground state's two gaps alone don't show whether spin–orbit coupling has inverted the bands.", "With spin–orbit coupling a gap in r²SCAN is usually too narrow, unless the bands are inverted, so it needn't be nearer the real one than the gap without.", "The magnetic orders were compared without spin–orbit coupling, which is strong on Ir, and can change which is lowest."], "caution": "Some of these results are doubtful; see the notes after them.", "values": {"magnetic_order": "antiferromagnetic", "kind_of_order_is_decided_in_this_method": true, "net_moment_μB_per_formula_unit": 0.0, "site_moments_μB": {"Ir": [0.87, -0.87], "O1": [0.2, -0.2], "O2": [0.07, -0.07]}, "with_spin_orbit": {"sizes_of_spin_moments_μB": {"Ir": 0.78, "O": {"from": 0.06, "to": 0.18}}}, "without_it_on_the_same_k_points": {"sizes_of_spin_moments_μB": {"Ir": 0.87, "O": {"from": 0.07, "to": 0.2}}}, "list_of_orders": [{"order": "the ground state's order (spins opposed in none of the Ir–Ir pairs at 6.05 Å, all at 6.41 Å and all at 7.31 Å)", "energy_meV_per_magnetic_atom": -2.2}, {"order": "spins opposed in 2/3 of the Ir–Ir pairs at 6.05 Å, all at 6.41 Å and none at 7.31 Å", "energy_meV_per_magnetic_atom": -1.3}, {"order": "parallel spins", "energy_meV_per_magnetic_atom": 0}, {"order": "spins opposed in 2/3 of the Ir–Ir pairs at 6.05 Å, none at 6.41 Å and all at 7.31 Å", "energy_meV_per_magnetic_atom": 1.1}]}, "structure": {"cell": {"a": 6.054, "b": 10.487, "c": 6.413, "beta": 108.29}, "sites": [["K", "2a", 0, 0, 0], ["K", "4g", 0, 0.3352, 0], ["Sr", "4h", 0, 0.1688, 0.5], ["Ir", "2d", 0, 0.5, 0.5], ["O", "4i", 0.2948, 0, 0.6834], ["O", "8j", 0.2055, 0.3597, 0.693]], "relaxed_in": "r²SCAN", "starting_structure": "a calculated one, made by putting other elements into a structure from the Materials Project or the Crystallography Open Database and relaxing it with the learned potential PET-OMat"}, "ground_state": {"method": "r²SCAN", "program": "dft", "energy_above_hull_meV_per_atom": 35}, "notes_on_the_results": {"notes": ["By their coarse meshes of k-points, the list's energies can be several meV off.", "Spins are parallel out to 6.05 Å, and opposed in all of the Ir–Ir pairs at 6.41 Å and in all at 7.31 Å. The spins form alternating (001) layers, 6.1 Å apart. With its spins parallel, the net moment is 2.00 μB per formula unit, which counts the spin outside the spheres too.", "This is the lowest state found from eight collinear starts. The list's distances and energies, per Ir, are from rougher runs with fewer k-points, on the structure relaxed from parallel spins. With the full k-points, and relaxed only where that promised a gain, this state lies 2.3 meV per Ir below parallel spins. Relaxing this order promised next to no gain, so its structure is the one to which the parallel start relaxed. The list leaves out further states, from +3.3 up.", "Without a U, the gap in r²SCAN of a compound with moments on an open d shell can be several times too narrow.", "By the formula's charges, its Ir has four 5d electrons, and in an octahedron spin–orbit coupling usually leaves such an ion with no moment (J = 0). So the real crystal may well have no moments on Ir, and no order of them. In our tests K₂OsBr₆ and Ba₂YIrO₆ kept their moments even with the coupling, though both are really non-magnetic (Warzanowski et al., doi:10.1103/PhysRevB.108.125120, 2023; and Hammerath et al., arXiv:1707.06027, 2017)."]}}